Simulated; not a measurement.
{"formula": "CsRb2ZnF6", "space_group": "P2_1/c", "property": "magnetic ground state among collinear orders", "method": {"name": "r²SCAN", "program": "dft", "known_error": "On oxides and halides that come out as metals without a U in our tests, it told rightly whether a magnet has a net moment or is an antiferromagnet in 25 of 44, and gave moments to 32 of 38 that have no magnetic order. Its competing phases and elements may have used any of our builds. Put on one zero, their energies agreed within 0.13 meV per atom in nine of ten, but about one magnetic run in fifty ended in another state."}, "notes": ["The moments are spins alone, and a site's is that within a sphere whose radius is about 0.4 of its atom's shortest bond.", "A label such as F1 counts that element's sites, in the structure's order.", "Without a U, r²SCAN can turn an insulating oxide or halide with moments into a metal.", "r²SCAN can give a metal moments that are too large, or that the real one lacks, and can choose the wrong order."], "caution": "Some of these results are doubtful; see the notes after them.", "values": {"magnetic_order": "ferromagnetic", "kind_of_order_is_decided_in_this_method": false, "net_moment_μB_per_formula_unit": 1.0, "magnetisation_T": 0.06, "site_moments_μB": {"Zn": 0.27, "F1": 0.13, "F2": 0.14, "F3": 0.08}, "spin_polarisation_at_fermi_level_percent": -100, "whole_band_gap_of_the_insulating_spin_eV": 6.58, "list_of_orders": [{"order": "parallel spins", "energy_meV_per_magnetic_atom": 0}, {"order": "spins opposed in none of the Zn–Zn pairs at 6.40 Å, all at 6.47 Å and none at 6.70 Å", "energy_meV_per_magnetic_atom": 0.9}, {"order": "spins opposed in all of the Zn–Zn pairs at 6.40 Å, half at 6.47 Å and all at 6.70 Å", "energy_meV_per_magnetic_atom": 1.3}, {"order": "spins opposed in none of the Zn–Zn pairs at 6.40 Å, half at 6.47 Å and none at 6.70 Å", "energy_meV_per_magnetic_atom": 7.5}]}, "structure": {"cell": {"a": 6.399, "b": 6.705, "c": 11.073, "beta": 124.98}, "sites": [["Cs", "2a", 0, 0, 0], ["Rb", "4e", 0.2641, 0.045, 0.7476], ["Zn", "2d", 0.5, 0, 0.5], ["F", "4e", 0.2055, 0.0559, 0.3038], ["F", "4e", 0.2951, 0.6651, 0.0358], ["F", "4e", 0.4142, 0.237, 0.5738]], "relaxed_in": "r²SCAN", "starting_structure": "a calculated one from the Alexandria database"}, "ground_state": {"method": "r²SCAN", "program": "dft", "energy_above_hull_meV_per_atom": 39}, "notes_on_the_results": {"notes": ["By their coarse meshes of k-points, the list's energies can be several meV off.", "The polarisation is averaged over about 0.1 eV, and is negative since it favours the minority spin.", "The magnetic order is undecided, since the lowest states are too close to rank with confidence. One of them has opposed spins and no net moment, and the values are for another.", "This is the lowest state found from nine collinear starts. The list's distances and energies, per Zn, are from rougher runs with fewer k-points, on the structure relaxed from parallel spins. With the full k-points, and relaxed only where that promised a gain, the best other state lies 1.0 meV per Zn higher. The list leaves out further states, from +21 up.", "It is a half-metal, with its gap in the majority spin."]}}